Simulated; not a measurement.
{"formula": "Y2RhB6", "space_group": "Pbam", "property": "orbital make-up of the electronic states", "method": {"name": "r²SCAN, with Löwdin's projections of the states", "program": "our DFT code", "known_error": "In our tests on 61 crystals, our DFT code and VASP agreed within 0.05 eV on a centre and 1 point on a share nine times in ten, but another choice of orbitals often changes a share by 10 to 60% of itself, and typically moves a centre by 0.1 eV, or by 0.3 for an early metal's d and 0.7 for a metal's p."}, "notes": ["Our DFT code projects the states on free atoms' orbitals, made orthogonal by Löwdin's method, and our own script averages over energy, so counts and shares are approximate.", "A shell's centre is the mean energy of the middle 80% of its filled states, over all its element's atoms, and its marks are the means around their 10% and 90% points. Its count includes its share of the bonds, so a formally empty shell has one too.", "Energies are from the Fermi level, and states are counted down to −12 eV, or −17 for Y 4d and B 2p. A shell may have gaps between its marks, so its centre is a mean and needn't be a level. Weight in a distant band can pull a mark far out, and the centre too.", "Densities of states are of both spins, and are converged to about 5%, except beside narrow peaks and in dips. Those at the Fermi level are averaged over about 0.1 eV, so beside a steep edge they take in its tail.", "The rest of the states lies in shells that aren't named, such as most elements' outer s, or in no orbital, as between the atoms. Most metals' empty p shells aren't projected on, so their neighbours' counts and shares take in part of that weight.", "The d shell of Y is wide enough to take in part of the neighbours' states, so its weight in the filled states and at the Fermi level can be too high."], "values": {"filled_shells": {"Y 4d": {"electrons_per_atom": 2.0, "centre_eV": -4.0, "lower_mark_eV": -9.5, "upper_mark_eV": -0.8}, "Rh 4d": {"electrons_per_atom": 7.9, "centre_eV": -3.94, "lower_mark_eV": -6.6, "upper_mark_eV": -1.8}, "B 2p": {"electrons_per_atom": 2.5, "centre_eV": -4.43, "lower_mark_eV": -9.0, "upper_mark_eV": -1.7}}, "states_at_the_fermi_level_per_eV_per_atom": 0.36, "mean_states_per_eV_per_atom_in_ranges_from_the_fermi_level": {"−1.5 to 0 eV": 0.17, "−0.3 to 0 eV": 0.33, "0 to 0.3 eV": 0.34, "0 to 1.5 eV": 0.27}, "shares_at_the_fermi_level_percent": {"Y 4d": 32, "B 2p": 31, "Rh 4d": 30, "the rest": 6}, "states_at_the_fermi_level_per_eV_per_atom_of_its_element": {"Y 4d": 0.53, "Rh 4d": 0.97, "B 2p": 0.17}}, "structure": {"cell": {"a": 9.192, "b": 11.514, "c": 3.66}, "sites": [["Y", "4g", 0.0551, 0.1258, 0], ["Y", "4g", 0.176, 0.4132, 0], ["Rh", "4g", 0.1397, 0.6788, 0], ["B", "4h", 0.0162, 0.2873, 0.5], ["B", "4h", 0.053, 0.5669, 0.5], ["B", "4h", 0.115, 0.9686, 0.5], ["B", "4h", 0.1344, 0.8149, 0.5], ["B", "4h", 0.2062, 0.2344, 0.5], ["B", "4h", 0.2482, 0.5799, 0.5]], "relaxed_in": "r²SCAN", "starting_structure": "a calculated one from the Open Quantum Materials Database"}, "ground_state": {"method": "r²SCAN", "program": "our DFT code", "energy_above_hull_meV_per_atom": 29, "magnetic_order": "none"}, "notes_on_the_results": {"notes": ["Within 1.5 eV of the Fermi level the density of states, per eV and atom and averaged over about 0.1 eV, is highest (0.37) at +0.05 eV. Within 1.5 eV of the Fermi level it is lowest (0.052) at −0.60 eV."]}, "run_times": {"this_property": ["Our DFT code, r²SCAN single point with density of states (36 atoms, 120 k-points, 756-point k-mesh for the density of states): 2.0 min on 16 vCPUs (Intel Xeon)."]}}